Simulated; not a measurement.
{"formula": "Hf3AlB4", "space_group": "Pmmm", "property": "Bader charges", "method": {"name": "r²SCAN, with Bader's analysis of the density", "program": "our DFT code", "known_error": "In our tests on over 100 crystals, our DFT code's and VASP's mean charges of an element differed by 0.01 e in the median, and by about 0.3 e at most, in perchlorates, where our DFT code's match a calculation with all the electrons."}, "notes": ["Sites are numbered by element in the order of the structure's list, and are given only where an element's atoms differ by 0.05 e or more.", "A Bader charge is not an oxidation state: in a salt it's usually smaller, and in an alloy it also counts how the atoms share the space.", "Our own script averages the atoms' charges, and gives any maximum of the density on a bond between two like atoms of a non-metal or metalloid to those atoms.", "Electrons between the atoms, as in an electride, count as an atom's unless the density has a maximum there.", "The values leave out spin–orbit coupling."], "structure": {"cell": {"a": 3.149, "b": 3.523, "c": 8.574}, "sites": [["Hf", "1a", 0, 0, 0], ["Hf", "2s", 0.5, 0, 0.3093], ["Al", "1g", 0, 0.5, 0.5], ["B", "2r", 0, 0.5, 0.2136], ["B", "2t", 0.5, 0.5, 0.1086]], "relaxed_in": "r²SCAN", "starting_structure": "a calculated one from the Open Quantum Materials Database"}, "values": {"mean_charges_e": {"Hf": 1.47, "Al": 0.19, "B": -1.15}, "charges_of_unlike_sites_e": {"Hf1": 1.7, "Hf2": 1.36, "B1": -1.43, "B2": -0.87}, "mean_basin_volumes_Å3": {"Hf": 12.8, "Al": 14.4, "B": 10.6}}, "ground_state": {"method": "r²SCAN", "program": "our DFT code", "energy_above_hull_meV_per_atom": 76, "magnetic_order": "none"}, "run_times": {"this_property": ["Our DFT code, r²SCAN single point with Bader charges (8 atoms, 880 k-points): 30 s on 4 vCPUs (AMD EPYC)."]}}